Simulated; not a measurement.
{"formula": "ZrCoBi", "space_group": "F-43m", "property": "point defect", "of": {"defect": "N on Bi's site"}, "method": {"name": "HSE06 supercell at one k-point, with the atoms held where r²SCAN left them after a search in PBEsol, and corrected for its size", "program": "VASP 6.6.1, with our DFT code for the band gap and the permittivities, and pydefect 0.10.1 for the correction", "known_error": "This sort of defect wasn't checked systematically, but donors' levels deeper than 0.1 eV were 0.3 eV from measured ones on average, and anion vacancies' 0.5 eV."}, "notes": ["An electron that might trap itself beside it wasn't sought. Only the nearest neighbours are listed, so longer bonds may be left out.", "HSE06 may make the gap of a non-magnetic compound of Co far too wide, as it does pyrite's by over 1 eV, so levels may lie nearer one edge or both than is given."], "caution": "Some of these results are doubtful; see the notes after them.", "values": {"host_band_gap_eV": 1.31}, "structure": {"cell": {"a": 6.184}, "sites": [["Zr", "4a", 0, 0, 0], ["Co", "4c", 0.25, 0.25, 0.25], ["Bi", "4b", 0.5, 0.5, 0.5]], "relaxed_in": "r²SCAN", "starting_structure": "a calculated one from the Materials Project"}, "ground_state": {"method": "r²SCAN", "program": "our DFT code", "energy_above_hull_meV_per_atom": 0, "magnetic_order": "none"}, "notes_on_the_results": {"notes": ["Charges from +4 to −4 were calculated, in a supercell of 48 atoms whose images lie 10.7 Å apart. There, at one mean-value k-point, away from Γ, VASP relaxed 39 defect structures with PBEsol, and then, with r²SCAN, the best at each charge that the defect held. A relaxation stops, often at its first step in the second functional, once it is predicted to gain under 4 meV more in the first or 8 meV in the second, and that gain is counted. One that runs out of steps may have up to 50 meV left. The size correction (after Kumagai and Oba) uses a static permittivity of 28.", "VASP then ran HSE06 on six of the defect's structures and on the perfect cell, with the atoms held. Those are the states that were stable in r²SCAN or might become so, and the hybrid hasn't tested any other charge. The valence-band top is the perfect cell's highest level, moved by r²SCAN's step from its k-point to the true top, and the gap of 1.3 eV is HSE06's by our DFT code. These values leave out spin–orbit coupling, which narrows the ground state's gap by 0.03 eV.", "As the Fermi level rises through the gap, the defect's charge seems to go from +3 to −4. (+3/−4) isn't settled: at a charge of +2, a further electron may well be held like the one before it, but this method can't show by how much. The charge of +3 may not be stable at all, since the state at a charge of −3 may lie lower. The charge of −4 may not be stable at all, since the state at a charge of 0 may lie lower.", "Counting from the valence-band top, the study from r²SCAN's energies, in the same gap, has (+3/−2) unsettled at 0.69 eV; (−2/−4) unsettled at 0.73 eV. Not all of that study's levels are settled.", "At a charge of +3, with one unpaired electron and 49% of the atoms' spin on five Co, it has 3 Co at 1.73 to 1.99 Å and 3 Zr at 2.17 to 3.18 Å, where Bi had 4 Co at 2.68 Å and 6 Zr at 3.09 Å (of which 3 Zr are now 3.47 to 4.22 Å away and 1 Co is now 3.75 Å away), and lies 1.2 Å off the site, and one Co atom has moved 2.8 Å towards the defect's site. At a charge of −4, it has 1 Co at 1.88 Å and 4 Zr at 1.97 to 2.37 Å, where Bi had 4 Co at 2.68 Å and 6 Zr at 3.09 Å (of which 2 Zr are now 4.08 Å away and 3 Co are now 3.26 to 3.40 Å away), and lies 1.2 Å off the site, and one Zr atom has moved 2.2 Å towards the defect's site.", "At a charge of +3, HSE06 leaves a force of 1.4 eV/Å, net of any in the perfect cell, on an atom, so that state might gain up to some tenths of an eV by relaxing.", "At a charge of +3 the host's own atoms have taken moments in the hybrid, which the runs without spin lack. That can make it far too stable, so these levels and energies can't be trusted. This method has missed carriers that trap themselves on low-spin Co in its oxides, so it may miss one on Co here, and a level near a band edge may in truth be deeper.", "These further numbers aren't settled. By HSE06's own states, at +3, +2, +1, 0, −2 and −4, the metastable (+2/+1) lies 0.43 eV below the conduction-band bottom, (+3/−4) lies 0.39 eV below the conduction-band bottom, the metastable (+1/0) lies 0.01 eV below the conduction-band bottom and (+3/+2) lies 0.74 eV inside the conduction band.", "The remaining notes are on the crystal's structure and ground state.", "Spin–orbit coupling narrows the gap in r²SCAN little, if at all. In our tests on such compounds of Pb, Bi or Po, that gap was typically 20 to 30% narrower than HSE06's, which may itself be too wide."]}, "run_times": {"this_property": ["Our DFT code, r²SCAN single point (3 atoms, 6×6×6 k-mesh): 4 s on 4 vCPUs (AMD EPYC).", "Our DFT code, HSE06 single point with band energies (3 atoms, 6×6×6 k-mesh, bands at 2 k-points): 18 s on 16 vCPUs (AMD EPYC).", "Our DFT code, r²SCAN single point with band energies (3 atoms, 7×7×7 k-mesh, bands at 4 k-points): 5 s on 4 vCPUs (AMD EPYC).", "Our DFT code, r²SCAN DFPT Γ-point phonons, permittivity and Born charges with their ground state (3 atoms, 6×6×6 k-mesh, further k-points of its own for the field's response): 10 s on 4 vCPUs (AMD EPYC).", "pydefect, finite-size charge corrections, 49 runs: 1 to 3 s each on 4 vCPUs, summing to 1.7 min.", "Its runs, timed or not, include those on the perfect crystal, and the semilocal search for the defect's structures."]}}